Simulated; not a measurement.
{"formula": "CrPd3Au2", "space_group": "Cmmm", "property": "electric field gradients and quadrupole couplings", "method": {"name": "r²SCAN", "program": "our DFT code", "known_error": "These runs use our DFT code's usual PAW data, as the ground state did."}, "notes": ["The gradients are for atoms at rest. Vzz is the tensor's principal value of largest size. A coupling is the size of eQVzz/h, for the isotope's tabulated quadrupole moment Q (Stone, IAEA, INDC(NDS)-0833, 2021). A site's number counts its element's sites in the structure's order.", "Spin–orbit coupling is left out, which can move the gradients at and beside Au. In our tests it moved some heavy elements' by next to nothing, and Bi's in Bi₂Se₃ by over half.", "The gradients are those of the magnetic state, whose order, uneven filling of the orbitals or slight distortion can give a site a gradient or an asymmetry that the structure's symmetry forbids. Where it makes a site's atoms differ, the largest is given. An NQR line leaves out the hyperfine field of that order, which would split it.", "The remaining notes are on the crystal's structure and ground state.", "r²SCAN puts the magnetic metals Cr, Fe and Co too low in energy beside many of their compounds, so one that has been made can seem unstable, most of all where that element is among its competing phases.", "r²SCAN can give a metal moments that are too large, or that the real one lacks, and can choose the wrong order."], "caution": "Some of these results are doubtful; see the notes after them.", "values": {"sites": {"Cr": {"Vzz_1e21_V_per_m2": null}, "Pd1": {"Vzz_1e21_V_per_m2": -5.2, "asymmetry": 0.05, "isotope": "105Pd", "quadrupole_coupling_size_MHz": 83.0, "highest_NQR_line_MHz": 24.9}, "Pd2": {"Vzz_1e21_V_per_m2": -2.5, "asymmetry": 0.09, "isotope": "105Pd", "quadrupole_coupling_size_MHz": 39.9, "highest_NQR_line_MHz": 11.9}, "Au": {"Vzz_1e21_V_per_m2": -6.7, "asymmetry": 0.22, "Vzz_axis": "along c", "isotope": "197Au", "quadrupole_coupling_size_MHz": 88.7, "highest_NQR_line_MHz": 44.7}}}, "structure": {"cell": {"a": 3.997, "b": 12.071, "c": 3.905}, "sites": [["Cr", "2a", 0, 0, 0], ["Pd", "2c", 0.5, 0, 0.5], ["Pd", "4j", 0, 0.1638, 0.5], ["Au", "4i", 0, 0.337, 0]], "relaxed_in": "r²SCAN", "starting_structure": "a guess, made by putting other elements into another crystal's structure, and relaxing or resizing it with learned potentials"}, "ground_state": {"method": "r²SCAN", "program": "our DFT code", "energy_above_hull_meV_per_atom": 1, "magnetic_order": "antiferromagnetic"}, "notes_on_the_results": {"notes": ["In 10²¹ V/m², Vzz comes out as −0.6 (asymmetry 0.85) at Cr. That isn't given as a value, since it changes much with the k-points.", "By Löwdin's projections in our DFT code, Au's d orbitals hold 9.71 electrons, and dxy + dx²−y² − (dxz + dyz)/2 − dz² is −0.01, with z along the axis of Vzz. These counts move charge from anions to cations, so they compare only between sites with like neighbours, and to about 0.03 electron. A positive imbalance makes Vzz more positive, but uneven p orbitals, which aren't counted, often outweigh it.", "The gradient at Pd1 and Pd2 is what is left of large parts that cancel. In our repeats of gradients over 0.3 × 10²¹ V/m² that passed our other checks, our DFT code's and VASP's sizes differed by over a quarter at 3 of 36 sites of Pd.", "The gradient at Au is less sure than the known error says. Those of linear gold(I) were 11 to 38% too small, and those of square-planar gold(III) up to 1.9 mm/s off, most of all where the measured one is near zero.", "At Pd1 and Pd2, a coarser mesh of k-points may change the gradient by up to a quarter, or by 0.04 × 10²¹ V/m² where it is small.", "Where the asymmetry is near 1, Vzz's sign and axis say little."]}, "run_times": {"this_property": ["Our DFT code, r²SCAN single point with electric field gradients (12 atoms, 1,152 k-points, spin-polarised): 1.8 min on 16 vCPUs (Intel Xeon).", "Our DFT code, r²SCAN single point with electric field gradients on a coarser k-mesh as a check (12 atoms, 486 k-points, spin-polarised): 2.6 min on 16 vCPUs (Intel Xeon).", "Our DFT code, r²SCAN single point (12 atoms, 486 k-points, spin-polarised): 73 s on 16 vCPUs (AMD EPYC).", "Together these used 90 vCPU-minutes."]}}